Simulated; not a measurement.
{"formula": "CsH", "space_group": "Fm-3m", "property": "relaxed structure and ground state", "method": {"name": "rVV10", "program": "VASP 6.6.1", "in_general": "The crystal is relaxed with density functional theory in VASP, a plane-wave PAW code, using rVV10, a nonlocal van der Waals functional, with spin. DFT starts from a learned potential's guess (PET-MAD or PET-OMat) where that lies near the starting structure, and from the starting structure too where the guess goes far. A few collinear magnetic orders are tried wherever a moment survives, and the relaxation keeps the starting symmetry unless such an order lowers it. All this is at 0 K, for perfectly ordered crystals, without zero-point energy, spin–orbit coupling or a Hubbard U. VASP gives the energies, forces and stresses, and our own optimiser moves the atoms and the cell, with the stress corrected for the finite cutoff."}, "values": {"volume_Å3_per_atom": 30.85, "density_g_per_cm3": 3.6, "formation_energy_eV_per_atom": -0.263, "band_gap_eV": 2.06, "least_direct_gap_eV": 2.06, "magnetic_order": "none"}, "structure": {"cell": {"a": 6.272}, "sites": [["Cs", "4a", 0, 0, 0], ["H", "4b", 0.5, 0.5, 0.5]], "relaxed_in": "rVV10", "starting_structure": "a measured one from the Crystallography Open Database", "before_relaxation": {"space_group": "Fm-3m", "cell": {"a": 6.376}, "sites": [["Cs", "4a", 0, 0, 0], ["H", "4b", 0.5, 0.5, 0.5]]}}, "measured": ["Measured at an unlisted temperature: a = 6.376 Å (Wyckoff, Crystal Structures, volume 1, 1963; COD 9008622). The relaxed volume is 4.8% smaller."], "notes_on_the_results": {"notes": ["Relaxed CsH: space group Fm-3m, 2 atoms in the primitive cell, 30.85 Å³ per atom, 3.60 g/cm³", "Neighbours: Cs has 6 H at 3.14 Å [CsH₆ octahedron]. H has 6 Cs at 3.14 Å.", "Formation energy: −0.263 eV per atom, from bcc Cs (space group Im-3m) and H₂ molecules.", "Magnetism: no moments survive from a start with parallel spins.", "Band gap (rVV10): 2.06 eV, direct, at L."]}, "run_times": {"this_calculation": ["VASP, rVV10 single point, 2 runs (2 atoms): 11 s (7×7×7 k-mesh) and 15 s (4×4×4 k-mesh, spin-polarised, light settings) on 16 vCPUs.", "The learned potential PET-OMat, finite-difference Hessian to precondition DFT's relaxation (2 atoms): 8 s on 4 vCPUs (AMD EPYC).", "VASP, rVV10 relaxation (2 atoms, 4×4×4 k-mesh, 4 steps): 39 s on 16 vCPUs (AMD EPYC).", "VASP, rVV10 single point with band energies (2 atoms, 5×5×5 k-mesh, bands at 49 k-points): 20 s on 16 vCPUs (Intel Xeon).", "Together these used 23 vCPU-minutes."]}}